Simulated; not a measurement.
{"formula": "LiNpO2(PO4)", "space_group": "P-1", "property": "effective masses", "method": {"name": "r²SCAN without spin–orbit coupling or phonons, as the bare bands' conductivity masses, averaged over each edge's carriers at 300 K", "program": "The DFT code and BoltzTraP2 26.3.1"}, "notes": ["A carrier's mass is the harmonic mean over directions.", "The distance to the next band is the least at one k-point, among the states within 0.1 eV of the edge.", "A density-of-states mass is that of one band with both spins which would hold as many carriers.", "The moments are held in their order, which a real crystal may have lost at 300 K. Another order, even of nearly the same energy, can halve or double a heavy mass.", "Values are capped at 50 mₑ. A heavier mass is only rough, and the interpolation's noise can make it far too light.", "In reality an actinide's 5f bands are much changed by spin–orbit coupling and by correlation, which are left out, so the figures for any edge that is made of them are only a rough guide.", "Coordinates of k are in the reciprocal axes of the conventional cell.", "The remaining notes are on the crystal's structure and ground state.", "A partly filled 5f shell has several states in r²SCAN, and a calculation can end in one that is up to 0.1 eV per atom above the lowest, with another gap and another ranking of the magnetic orders.", "The ground state's moments on neptunium are the spins alone, without the orbital moments that spin–orbit coupling brings. The real moments on neptunium, and their order, may be quite different, or they may vanish.", "r²SCAN puts the filled 5f levels of neptunium too high and the empty ones too low, so the real gap may be much wider than r²SCAN's, as it was by 1.5 to 2 eV in our tests of three dioxides.", "With spin–orbit coupling a gap in r²SCAN is usually too narrow, so it needn't be nearer the real one than the gap without.", "r²SCAN can choose the wrong magnetic order, or give one to a crystal that really has none."], "caution": "Some of these results are doubtful; see the notes after them.", "structure": {"cell": {"a": 4.954, "b": 5.17, "c": 9.788, "alpha": 89.75, "beta": 82.23, "gamma": 75.64}, "sites": [["Li", "2i", 0.0631, 0.5515, 0.225], ["Np", "1a", 0, 0, 0], ["Np", "1h", 0.5, 0.5, 0.5], ["P", "2i", 0.4216, 0.9818, 0.2581], ["O", "2i", 0.1715, 0.5211, 0.6022], ["O", "2i", 0.2172, 0.1486, 0.1655], ["O", "2i", 0.2171, 0.6761, 0.0145], ["O", "2i", 0.2857, 0.1307, 0.8267], ["O", "2i", 0.3057, 0.7492, 0.3194], ["O", "2i", 0.4474, 0.1638, 0.3753]], "relaxed_in": "r²SCAN", "starting_structure": "a guess, made by putting other elements into another crystal's structure, and relaxing or resizing it with learned potentials"}, "values": {"electron_mass_mₑ": 10, "electron_masses_by_direction_mₑ": {"at 16° from [111]": 5.3, "at 15° from [01−1]": 12, "at 17° from the normal to the bc plane": "over 50"}, "electron_density_of_states_mass_mₑ": 6.6, "effective_density_of_conduction_states_at_300_K_per_cm3": 4.2e+20, "conduction_bottom_at": "zone-boundary point k = (0, 0.5, −0.5)", "distance_to_the_next_conduction_band_of_its_spin_eV": 0.06, "distance_to_the_conduction_bottom_of_the_other_spin_eV": 0.35, "hole_mass_mₑ": "over 50", "hole_masses_by_direction_mₑ": {"along a": "over 50", "at 3° from the normal to the ac plane": "over 50", "normal to the ab plane": "over 50"}, "hole_density_of_states_mass_mₑ": 32, "effective_density_of_valence_states_at_300_K_per_cm3": 4.5e+21, "valence_top_at": "zone-boundary point k = (0, 0.5, −0.5)", "distance_to_the_next_valence_band_of_its_spin_eV": 0.0, "distance_to_the_valence_top_of_the_other_spin_eV": 0.71}, "ground_state": {"method": "r²SCAN", "program": "dft", "energy_above_hull_meV_per_atom": 0, "magnetic_order": "ferromagnetic", "kind_of_order_is_decided_in_this_method": false}, "notes_on_the_results": {"notes": ["Electrons, whose edge lies at the zone-boundary point k = (0, 0.5, −0.5): 5.26 mₑ at 16° from [111], 12.5 at 15° from [01−1] and 63 at 17° from the normal to the bc plane, with a harmonic mean of 10.5. Their density-of-states mass, that of one band with both spins which would hold as many carriers as all their valleys do, is 6.56 mₑ. At the edge's own wavevector, the next band of its spin lies 0.18 eV higher. Among the states within 0.1 eV of the edge, that vertical distance falls to about 0.06 eV. The other spin's edge lies about 0.35 eV higher.", "Holes, whose edge lies at the zone-boundary point k = (0, 0.5, −0.5): 140 mₑ along a, 690 at 3° from the normal to the ac plane and 3800 normal to the ab plane, with a harmonic mean of 340. Their density-of-states mass, that of one band with both spins which would hold as many carriers as all their valleys do, is 31.6 mₑ. At the edge's own wavevector, the next band of its spin lies 0.01 eV lower. Among the states within 0.1 eV of the edge, that vertical distance falls to zero. The other spin's edge lies about 0.71 eV lower.", "The gap of these bands, 1.36 eV, is well under HSE06's, 3.80, so their edges may be other states than the real ones, or have other shapes.", "The remaining notes are on the crystal's structure and ground state.", "The magnetic order is undecided, since the lowest states are too close to rank with confidence.", "The gap depends on the order: in r²SCAN and on the same k-points, another state, with opposed spins and no net moment, has a gap that is 0.09 eV wider."], "on_the_method": {"known_error": "We have no test on magnets or on bands as narrow as its electrons' and holes', whose masses depend strongly on the functional, and whose real carriers often hop as small polarons."}}, "run_times": {"this_property": ["r²SCAN single point with band energies, 4 runs (18 atoms, 168 k-points, spin-polarised): from 85 s (bands at 114 k-points) to 2.9 min (bands at 320 k-points) on 16 vCPUs (Intel Xeon), summing to 8.6 min.", "BoltzTraP2, band interpolation and Boltzmann transport (18 atoms, 11 bands, 378 irreducible k-points): 7 s on 4 vCPUs (AMD EPYC).", "Together these used 2.3 vCPU-hours."]}}